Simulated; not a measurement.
{"formula": "GdS2", "space_group": "P2_1/c", "property": "magnetic ground state among collinear orders", "method": {"name": "r²SCAN", "program": "dft", "known_error": "On compounds whose moments are Gd's in our tests, it told rightly whether a magnet has a net moment or is an antiferromagnet in 74 of 88, and gave a net moment to 14 of the 68 antiferromagnets. Its competing phases and elements may have used one too. Put on one zero, their energies agreed within 0.13 meV per atom in nine of ten, but about one magnetic run in fifty ended in another state."}, "notes": ["The moments are spins alone, and a site's is that within a sphere whose radius is about 0.4 of its atom's shortest bond."], "caution": "Some of these results are doubtful; see the notes after them.", "values": {"magnetic_order": "antiferromagnetic", "kind_of_order_is_decided_in_this_method": true, "net_moment_μB_per_formula_unit": 0.0, "site_moments_μB": {"Gd": [6.98, -6.98]}, "list_of_orders": [{"order": "spins opposed in none of the Gd–Gd pairs at 3.95 Å, all at 3.97 Å, none at 4.45 Å, all at 5.35 Å, all at 5.38 Å and all at 5.81 Å", "energy_meV_per_magnetic_atom": -2.8}, {"order": "the ground state's order (spins opposed in none of the Gd–Gd pairs at 3.95 Å, all at 3.97 Å, all at 4.45 Å, all at 5.35 Å, all at 5.38 Å and all at 5.81 Å)", "energy_meV_per_magnetic_atom": -2.8}, {"order": "spins opposed in all of the Gd–Gd pairs at 3.95 Å, none at 3.97 Å, half at 4.45 Å, half at 5.35 Å, all at 5.38 Å and all at 5.81 Å", "energy_meV_per_magnetic_atom": -2.4}, {"order": "spins opposed in all of the Gd–Gd pairs at 3.95 Å, half at 3.97 Å, all at 4.45 Å, all at 5.35 Å, half at 5.38 Å and half at 5.81 Å", "energy_meV_per_magnetic_atom": -2.1}, {"order": "parallel spins", "energy_meV_per_magnetic_atom": 0}]}, "structure": {"cell": {"a": 7.956, "b": 3.952, "c": 7.915, "beta": 90.15}, "sites": [["Gd", "4e", 0.2243, 0.2112, 0.3706], ["S", "4e", 0.1321, 0.7377, 0.1257], ["S", "4e", 0.4967, 0.6584, 0.3906]], "relaxed_in": "r²SCAN", "starting_structure": "a calculated one from the Materials Project"}, "ground_state": {"method": "r²SCAN", "program": "dft", "energy_above_hull_meV_per_atom": 5}, "notes_on_the_results": {"notes": ["By their coarse meshes of k-points, the list's energies can be several meV off.", "Spins are parallel out to 3.95 Å, and opposed in all of the Gd–Gd pairs at 3.97 Å and in all at 4.45 Å. The spins form (001) layers 2.0 Å apart, two up and two down. The pairs that S bridges at over 140° are Gd–S–Gd at 5.38 Å (149°) and 5.81 Å (152°), all opposed.", "This is the lowest state found from 15 collinear starts. The list's distances and energies, per Gd, are from rougher runs with fewer k-points, on the structure relaxed from parallel spins. With the full k-points, and relaxed only where that promised a gain, this state lies 2.8 meV per Gd below parallel spins. Relaxing this order promised next to no gain, so its structure is the one to which the parallel start relaxed. The list leaves out further states, from −2.1 up.", "At its size, the gap in r²SCAN is typically 20 to 40% too narrow, by our tests, and can be under half the real one."]}}